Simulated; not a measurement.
{"formula": "CaCuPuSe3", "space_group": "Cmcm", "property": "magnetic ordering temperature, exchange couplings and magnons", "method": {"name": "r²SCAN linear response, with a classical Monte Carlo", "program": "The DFT code and UppASD 6.0.2", "known_error": "Our tests had too few crystals with such spins to give its error."}, "notes": ["These values belong to the calculated collinear order, which may well not be the real one, and another order would have others.", "The spins are turned slightly, with all the electrons free to relax, and the energy is mapped on E = −Σ J e·e over pairs of unit vectors, so a positive J favours parallel spins.", "The response is on a k-mesh of 96 points, with 132 empty bands and a smearing of 0.05 eV.", "The Curie–Weiss temperature is much rougher than an ordering temperature, and can have the wrong sign where couplings compete.", "With the same couplings, quantum spins S would have mean-field and Curie–Weiss temperatures (S + 1)/S times as large as these classical ones.", "The remaining notes are on the crystal's structure and ground state.", "A partly filled 5f shell has several states in r²SCAN, and a calculation can end in one that is up to 0.1 eV per atom above the lowest, with another gap and another ranking of the magnetic orders.", "r²SCAN puts the filled 5f levels of plutonium too high and the empty ones too low, so the real gap may be much wider than r²SCAN's.", "r²SCAN can choose the wrong magnetic order, or give one to a crystal that really has none."], "caution": "Some of these results are doubtful; see the notes after them.", "values": {"curie_temperature_K": null}, "structure": {"cell": {"a": 4.032, "b": 13.212, "c": 10.901}, "sites": [["Ca", "4c", 0, 0.2436, 0.25], ["Cu", "4c", 0, 0.5252, 0.25], ["Pu", "4a", 0, 0, 0], ["Se", "4c", 0, 0.9129, 0.25], ["Se", "8f", 0, 0.3562, 0.5794]], "relaxed_in": "r²SCAN", "starting_structure": "a calculated one from the Alexandria database"}, "ground_state": {"method": "r²SCAN", "program": "dft", "energy_above_hull_meV_per_atom": 14, "magnetic_order": "ferromagnetic", "kind_of_order_is_decided_in_this_method": false}, "notes_on_the_results": {"notes": ["Because of the f moments of Pu, none of the figures below is given as a value.", "In this calculation it is an insulator, with a gap of 0.45 eV. That is judged on a k-mesh, between whose points so narrow a gap may close. Its spins are Pu 5.02 μB, with what they induce around them. Spin–orbit coupling is left out, and the functional describes the f moments of Pu badly, so what follows may be far from the truth.", "The chief couplings in meV, each with the first atom's number of such neighbours: Pu–Pu +7.39 (2 at 4.03 Å), +4.91 (2 at 5.45 Å), +0.10 (8 at 8.80 Å).", "All of one atom's couplings add up to: Pu +25.6 meV. The model fades them out between 7 and 14 Å, and each sum is of the faded ones, though the chief couplings are given whole.", "In the model this order is stable against every small turn, so no spiral, canting or other order lies lower.", "In a classical Monte Carlo (UppASD) it orders at 57 K, against 99 K in mean field. The Curie–Weiss temperature is +99 K for these classical spins.", "Magnons, by UppASD's linear spin-wave theory without anisotropy: their band is 20 meV wide, and the stiffness D of ħω = Dq² is 26 meV Å², the geometric mean of three principal values that run from 5.3 to 62. That is an exchange stiffness A of 0.36 pJ/m.", "In our tests this response put near neighbours' couplings up to about 4 meV too far in favour of the order that it started from. With couplings as weak as these, that can decide whether the order is stable, and raise its temperature and its magnons' energies and speeds.", "The remaining notes are on the crystal's structure and ground state.", "The ground state's moments on plutonium are the spins alone, without the orbital moments that spin–orbit coupling brings. The real moments on plutonium, and their order, may be quite different, or they may vanish.", "The magnetic order is undecided, since the lowest states are too close to rank with confidence.", "The magnetic order is in doubt, since the runs that ranked the orders may have filled the orbitals differently."]}, "run_times": {"this_property": ["r²SCAN single point (12 atoms, 81 k-points, spin-polarised, light settings): 2.9 min on 4 vCPUs (Intel Xeon).", "r²SCAN single point with exchange couplings (12 atoms, 96 k-points, spin-polarised): 9.4 min on 16 vCPUs (Intel Xeon).", "UppASD, classical Heisenberg Monte Carlo temperature scan with the model's ground state and spin waves (2 spins and 80 couplings per cell, supercells of some thousands of spins): 18 s on 16 vCPUs (Intel Xeon).", "Together these used 2.8 vCPU-hours."]}}